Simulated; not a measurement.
{"formula": "K2MnSb2Se6", "space_group": "C2/m", "property": "orbital make-up of the electronic states", "method": {"name": "r²SCAN+rVV10, with Löwdin's projections of the states", "program": "our DFT code", "known_error": "In our tests on 61 crystals, our DFT code and VASP agreed within 0.05 eV on a centre and 1 point on a share nine times in ten, but another choice of orbitals often changes a share by 10 to 60% of itself, and typically moves a centre by 0.1 eV, or by 0.3 for an early metal's d and 0.7 for a metal's p."}, "notes": ["Our DFT code projects the states on free atoms' orbitals, made orthogonal by Löwdin's method, and our own script averages over energy, so counts and shares are approximate.", "A shell's centre is the mean energy of the middle 80% of its filled states, over all its element's atoms, and its marks are the means around their 10% and 90% points. Its count includes its share of the bonds, so a formally empty shell has one too.", "Energies are from the Fermi level, and states are counted down to −12 eV, or −17 for K 3p, Sb 5s, Sb 5p and Se 4p. A shell may have gaps between its marks, so its centre is a mean and needn't be a level. Weight in a distant band can pull a mark far out, and the centre too.", "Densities of states are of both spins, and are converged to about 5%, except beside narrow peaks and in dips. Those at the Fermi level are averaged over about 0.1 eV, so beside a steep edge they take in its tail.", "The empty d shell of K isn't projected on, though those of Ca, Sr and Ba are. So the other atoms' figures take in part of that weight, and can read up to about a fifth higher than they would beside one of those three.", "The rest of the states lies in shells that aren't named, such as most elements' outer s, or in no orbital, as between the atoms. Most metals' empty p shells aren't projected on, so their neighbours' counts and shares take in part of that weight.", "These states are calculated without spin–orbit coupling, which would split Sb 5p and Se 4p.", "The remaining notes are on the crystal's structure and ground state.", "Without a U, r²SCAN+rVV10 can turn an insulating sulfide or selenide with moments into a metal, as r²SCAN did GaV₄S₈ in our tests, though most such metals had no gap in HSE06 either.", "r²SCAN+rVV10 can give a metal moments that are too large, or that the real one lacks, and can choose the wrong order."], "caution": "The crystal's structure or ground state is in some doubt; see the notes after the results.", "structure": {"cell": {"a": 6.826, "b": 11.818, "c": 8.178, "beta": 107.27}, "sites": [["K", "4g", 0, 0.1718, 0], ["Mn", "2c", 0, 0, 0.5], ["Sb", "4h", 0, 0.3284, 0.5], ["Se", "4i", 0.2306, 0, 0.3115], ["Se", "8j", 0.2307, 0.1562, 0.7001]], "relaxed_in": "r²SCAN+rVV10", "starting_structure": "a calculated one from the Alexandria database"}, "values": {"filled_shells": {"K 3p": {"electrons_per_atom": 6.0, "centre_eV": -14.28, "lower_mark_eV": -14.4, "upper_mark_eV": -13.9}, "Mn 3d": {"electrons_per_atom": 5.3, "centre_eV": -3.32, "lower_mark_eV": -4.4, "upper_mark_eV": -1.4}, "Sb 5s": {"electrons_per_atom": 1.8, "centre_eV": -8.65, "lower_mark_eV": -13.4, "upper_mark_eV": -0.9}, "Sb 5p": {"electrons_per_atom": 2.4, "centre_eV": null, "lower_mark_eV": null, "upper_mark_eV": -2.5}, "Se 4p": {"electrons_per_atom": 4.7, "centre_eV": -2.71, "lower_mark_eV": -5.1, "upper_mark_eV": -0.9}}, "states_at_the_fermi_level_per_eV_per_atom": 0.46, "mean_states_per_eV_per_atom_in_ranges_from_the_fermi_level": {"−1.5 to 0 eV": 0.41, "−0.3 to 0 eV": 0.52, "0 to 0.3 eV": 0.46, "0 to 1.5 eV": 0.12}, "shares_at_the_fermi_level_percent": {"Se 4p": 71, "Sb 5s": 14, "Mn 3d": 8, "Sb 5p": 2, "the rest": 4}, "states_at_the_fermi_level_per_eV_per_atom_of_its_element": {"Mn 3d": 0.43, "Sb 5s": 0.36, "Sb 5p": 0.043, "Se 4p": 0.6}}, "ground_state": {"method": "r²SCAN+rVV10", "program": "our DFT code", "energy_above_hull_meV_per_atom": 65, "magnetic_order": "ferromagnetic", "kind_of_order_is_decided_in_this_method": false}, "notes_on_the_results": {"notes": ["Part of Sb 5p lies far down, among the s bands, which pull its lower mark down to −12.3 eV, and can pull its centre too, which comes out at −4.82 eV, so neither is given as a value.", "Within 1.5 eV of the Fermi level the density of states, per eV and atom and averaged over about 0.1 eV, is highest (1.14) at the lower end of that range. Unaveraged, it is under 0.002, as in a gap or a very light band, from about +0.53 to +1.68 eV.", "The remaining notes are on the crystal's structure and ground state.", "The magnetic order is undecided, since the lowest states are too close to rank with confidence."]}, "run_times": {"this_property": ["Our DFT code, r²SCAN+rVV10 single point with density of states (11 atoms, 180 k-points, 1,296-point k-mesh for the density of states, spin-polarised): 2.5 min on 16 vCPUs (Intel Xeon)."]}}